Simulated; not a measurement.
{"formula": "Y5PtCu4", "space_group": "P4/mmm", "property": "relaxed structure and formation energy", "method": {"name": "r²SCAN", "program": "dft", "known_error": "On alloys and other crystals with few anions or none in our tests, it missed measured formation enthalpies by 0.05 eV per atom and volumes by 1.5% on average. Its competing phases and elements may have used any of our builds. Put on one zero, their energies agreed within 0.13 meV per atom in nine of ten, but about one magnetic run in fifty ended in another state."}, "notes": ["A learned potential took the relaxation's first steps, and DFT finished it. No distortion of lower symmetry was looked for, except any that an order of spins or orbitals brings, so the crystal may be unstable against one.", "The values with spin–orbit coupling rest on a further run, with no atom moved. All the others leave it out.", "The hull is built from a list of measured and predicted phases of these elements, in the same method. Most of those were relaxed by a learned potential and then loosely by DFT, which in a few left the potential's cell as it was.", "In our tests the cohesive energies of 22 transition metals missed by 0.4 eV per atom on average, and a compound carries its elements' errors in proportion.", "The states at the Fermi level are averaged over about 0.1 eV.", "A label such as Y1 counts that element's sites, in the structure's order.", "The formation energy is relative to hcp Y (ferromagnetic in r²SCAN, unlike the real metal; the moments lower that metal by about 40 meV per Y atom), fcc Pt and fcc Cu.", "Our list of phases has no other structure of this formula, so none was compared."], "structure": {"cell": {"a": 3.471, "c": 17.333}, "sites": [["Y", "1a", 0, 0, 0], ["Y", "2g", 0, 0, 0.2001], ["Y", "2g", 0, 0, 0.4007], ["Pt", "1d", 0.5, 0.5, 0.5], ["Cu", "2h", 0.5, 0.5, 0.0992], ["Cu", "2h", 0.5, 0.5, 0.2988]], "relaxed_in": "r²SCAN", "before_relaxation": {"source": "a calculated one from the Alexandria database", "space_group": "P4/mmm", "cell": {"a": 3.475, "c": 17.615}, "sites": [["Y", "1a", 0, 0, 0], ["Y", "2g", 0, 0, 0.2001], ["Y", "2g", 0, 0, 0.4008], ["Pt", "1d", 0.5, 0.5, 0.5], ["Cu", "2h", 0.5, 0.5, 0.0995], ["Cu", "2h", 0.5, 0.5, 0.2983]]}}, "values": {"formation_energy_eV_per_atom": -0.434, "energy_above_hull_meV_per_atom": 46, "cohesive_energy_eV_per_atom": 4.62, "band_gap_eV": 0.0, "states_at_fermi_level_per_eV_per_atom": 0.59, "unenhanced_sommerfeld_coefficient_mJ_per_K2_per_mol_of_atoms": 1.4, "density_g_per_cm3": 7.11, "volume_Å3_per_atom": 20.88, "magnetic_order": "none", "formation_energy_with_spin_orbit_eV_per_atom": -0.428, "band_gap_with_spin_orbit_eV": 0.0, "states_at_fermi_level_with_spin_orbit_per_eV_per_atom": 0.6, "dimensions_of_bonding": 3, "is_polar": false, "nearest_neighbours_Å": {"Y–Cu": 2.99, "Y–Pt": 3.0}, "neighbours": {"Y1": "8 Cu at 3.00 Å and 6 Y at 3.47 Å", "Y2": "8 Cu (4 at 2.99 and 4 at 3.01 Å) and 6 Y (5 at 3.47 and 1 at 3.48 Å)", "Y3": "4 Pt at 3.00 Å, 4 Cu at 3.02 Å and 6 Y (1 at 3.44, 4 at 3.47 and 1 at 3.48 Å)", "Pt": "8 Y at 3.00 Å, 4 Pt at 3.47 Å and 2 Cu at 3.49 Å", "Cu1": "8 Y (4 at 3.00 and 4 at 3.01 Å) and 6 Cu (1 at 3.44, 1 at 3.46 and 4 at 3.47 Å)", "Cu2": "8 Y (4 at 2.99 and 4 at 3.02 Å), 5 Cu (1 at 3.46 and 4 at 3.47 Å) and 1 Pt at 3.49 Å"}, "lowest_mixture_of_other_formulas": [{"formula": "YCu", "space_group": "Pnma", "share_of_atoms": 0.6, "formation_energy_eV_per_atom": -0.242, "structure_is_from": "the Materials Project"}, {"formula": "Y2PtCu", "space_group": "P2_1/m", "share_of_atoms": 0.4, "formation_energy_eV_per_atom": -0.838, "structure_is_from": "Alexandria"}], "energy_above_that_mixture_meV_per_atom": 46}, "notes_on_the_results": {"notes": ["No lower state came from starting with parallel spins."]}, "run_times": {"relaxation_and_ground_state": ["The learned potential PET-MAD, first guess at the structure, which DFT may not use (10 atoms): 17 s on 4 vCPUs (Intel Xeon).", "r²SCAN single point, 5 runs (10 atoms): from 11 s (50 k-points, spin-polarised) to 24 s (392 k-points) on 4 vCPUs (AMD EPYC), summing to 79 s.", "r²SCAN relaxation (10 atoms, 256 k-points, 4 steps): 10 s on 16 vCPUs (AMD EPYC).", "r²SCAN single point with band energies (10 atoms, 256 k-points, bands at 130 k-points): 13 s on 16 vCPUs (AMD EPYC).", "r²SCAN single point with density of states (10 atoms, 98 k-points, 784-point k-mesh for the density of states): 24 s on 4 vCPUs (AMD EPYC).", "r²SCAN+SOC single point with density of states (10 atoms, 98 k-points, 784-point k-mesh for the density of states): 23 s on 16 vCPUs (AMD EPYC).", "Together these used 20 vCPU-minutes."]}}